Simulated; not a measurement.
{"formula": "TaFeSi", "space_group": "P2_1/m", "property": "Bader charges", "method": {"name": "r²SCAN, with Bader's analysis of the density", "program": "our DFT code", "known_error": "In our tests on over 100 crystals, our DFT code's and VASP's mean charges of an element differed by 0.01 e in the median, and by about 0.3 e at most, in perchlorates, where our DFT code's match a calculation with all the electrons."}, "notes": ["Sites are numbered by element in the order of the structure's list, and are given only where an element's atoms differ by 0.05 e or more.", "A Bader charge is not an oxidation state: in a salt it's usually smaller, and in an alloy it also counts how the atoms share the space.", "Our own script averages the atoms' charges, and gives any maximum of the density on a bond between two like atoms of a non-metal or metalloid to those atoms.", "Electrons between the atoms, as in an electride, count as an atom's unless the density has a maximum there.", "The values leave out spin–orbit coupling.", "The remaining notes are on the crystal's structure and ground state.", "r²SCAN puts the magnetic metals Cr, Fe and Co too low in energy beside many of their compounds, so one that has been made can seem unstable, most of all where that element is among its competing phases.", "r²SCAN can give a metal moments that are too large, or that the real one lacks, and can choose the wrong order."], "caution": "The crystal's structure or ground state is in some doubt; see the notes after the results.", "structure": {"cell": {"a": 6.39, "b": 3.496, "c": 10.958, "beta": 90.46}, "sites": [["Ta", "2e", 0.0277, 0.25, 0.2123], ["Ta", "2e", 0.5305, 0.25, 0.1161], ["Ta", "2e", 0.645, 0.25, 0.419], ["Fe", "2e", 0.0097, 0.25, 0.5879], ["Fe", "2e", 0.1363, 0.25, 0.9551], ["Fe", "2e", 0.638, 0.25, 0.7046], ["Si", "2e", 0.237, 0.25, 0.4169], ["Si", "2e", 0.2688, 0.25, 0.7501], ["Si", "2e", 0.7647, 0.25, 0.9165]], "relaxed_in": "r²SCAN", "starting_structure": "a calculated one from the Alexandria database"}, "values": {"mean_charges_e": {"Ta": 1.14, "Fe": -0.17, "Si": -0.97}, "charges_of_unlike_sites_e": {"Ta1": 1.19, "Ta2": 1.1, "Ta3": 1.12, "Fe1": -0.13, "Fe2": -0.2, "Fe3": -0.17, "Si1": -0.83, "Si2": -1.11, "Si3": -0.97}, "mean_basin_volumes_Å3": {"Ta": 14.0, "Fe": 11.9, "Si": 15.0}}, "ground_state": {"method": "r²SCAN", "program": "our DFT code", "energy_above_hull_meV_per_atom": 13, "magnetic_order": "antiferromagnetic"}, "notes_on_the_results": {"notes": ["The remaining notes are on the crystal's structure and ground state.", "The crystal lies 13 meV per atom above another structure of this formula, one from the Materials Project in space group Pnma."]}, "run_times": {"this_property": ["Our DFT code, r²SCAN single point with Bader charges (36 atoms, 168 k-points, spin-polarised): 3.2 min on 16 vCPUs (Intel Xeon)."]}}